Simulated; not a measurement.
{"formula": "RuZn5", "space_group": "Immm", "property": "Bader charges", "method": {"name": "r²SCAN, with Bader's analysis of the density", "program": "our DFT code", "known_error": "In our tests on over 100 crystals, our DFT code's and VASP's mean charges of an element differed by 0.01 e in the median, and by about 0.3 e at most, in perchlorates, where our DFT code's match a calculation with all the electrons."}, "notes": ["Sites are numbered by element in the order of the structure's list, and are given only where an element's atoms differ by 0.05 e or more.", "A Bader charge is not an oxidation state: in a salt it's usually smaller, and in an alloy it also counts how the atoms share the space.", "Our own script averages the atoms' charges, and gives any maximum of the density on a bond between two like atoms of a non-metal or metalloid to those atoms.", "Electrons between the atoms, as in an electride, count as an atom's unless the density has a maximum there."], "values": {"mean_charges_e": {"Ru": -0.6, "Zn": 0.12}, "charges_of_unlike_sites_e": {"Zn1": 0.17, "Zn2": 0.11}, "mean_basin_volumes_Å3": {"Ru": 17.8, "Zn": 12.7}}, "structure": {"cell": {"a": 4.145, "b": 5.245, "c": 7.488}, "sites": [["Ru", "2a", 0, 0, 0], ["Zn", "2d", 0.5, 0, 0.5], ["Zn", "8l", 0, 0.2534, 0.3355]], "relaxed_in": "r²SCAN", "starting_structure": "a calculated one from the Alexandria database"}, "ground_state": {"method": "r²SCAN", "program": "our DFT code", "energy_above_hull_meV_per_atom": 28, "magnetic_order": "none"}, "run_times": {"this_property": ["Our DFT code, r²SCAN single point with Bader charges (6 atoms, 1,152 k-points): 26 s on 4 vCPUs (AMD EPYC)."]}}